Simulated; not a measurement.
{"formula": "SrMnF6", "space_group": "R-3m", "property": "Bader charges", "method": {"name": "r²SCAN+U (U = 1.7 eV on Mn), with Bader's analysis of the density", "program": "our DFT code", "known_error": "In our tests on over 100 crystals, our DFT code's and VASP's mean charges of an element differed by 0.01 e in the median, and by about 0.3 e at most, in perchlorates, where our DFT code's match a calculation with all the electrons."}, "notes": ["A Bader charge is not an oxidation state: in a salt it's usually smaller, and in an alloy it also counts how the atoms share the space.", "Our own script averages the atoms' charges, and gives any maximum of the density on a bond between two like atoms of a non-metal or metalloid to those atoms.", "The remaining notes are on the crystal's structure and ground state.", "In our tests on five chlorides and bromides, the gap in r²SCAN with a U was up to 1.5 eV too narrow. We have tested no fluoride, whose gap may be several eV too narrow.", "r²SCAN+U can choose the wrong magnetic order, or give one to a crystal that really has none."], "caution": "The crystal's structure or ground state is in some doubt; see the notes after the results.", "values": {"mean_charges_e": {"Sr": 1.79, "Mn": 2.27, "F": -0.68}, "mean_basin_volumes_Å3": {"Sr": 16.3, "Mn": 6.1, "F": 12.8}}, "structure": {"cell": {"a": 7.117, "c": 6.775}, "sites": [["Sr", "3a", 0, 0, 0], ["Mn", "3b", 0, 0, 0.5], ["F", "18h", 0.1168, 0.8832, 0.6614]], "relaxed_in": "r²SCAN+U (U = 1.7 eV on Mn)", "starting_structure": "a calculated one from the Materials Cloud three-dimensional crystals database, as copied in the data set Massive Atomic Diversity"}, "ground_state": {"method": "r²SCAN+U", "program": "our DFT code", "energy_above_hull_meV_per_atom": 0, "magnetic_order": "ferromagnetic", "kind_of_order_is_decided_in_this_method": false}, "notes_on_the_results": {"notes": ["The remaining notes are on the crystal's structure and ground state.", "The magnetic order is undecided, since the lowest states are too close to rank with confidence.", "The gap depends on the order: in r²SCAN+U and on the same k-points, another state, with opposed spins and no net moment, has a gap that is 0.09 eV wider."]}, "run_times": {"this_property": ["Our DFT code, r²SCAN+U single point with Bader charges (8 atoms, 432 k-points, spin-polarised): 18 s on 4 vCPUs (AMD EPYC)."]}}